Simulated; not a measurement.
{"property": "capture of carriers at a defect's level", "host": "α-quartz SiO₂", "formula": "SiO2", "space_group": "P3_221", "defect": "As on a site of Si next to C on a site of O", "symbol": "As_Si–C_O", "level": "(0/-1)", "series": ["Capture at the levels of As_Si–C_O in α-quartz SiO₂", "Capture at the (0/-1) level of As_Si in α-quartz SiO₂, alone and with a neighbouring defect", "Capture at the (0/-1) level of C_O in α-quartz SiO₂, alone and with a neighbouring defect"], "method": "Every value is calculated by DFT, and not measured, in our plane-wave PAW DFT code. Each is under its method's name: the screened hybrid HSE06; DD-r²SCAN, which is r²SCAN with a share of 1/ε∞ = 0.417 of unscreened exact exchange; the middle-range hybrid HISS; or plain r²SCAN, whose gap is too narrow. The cell has 144 sites, on r²SCAN's lattice, with one mean-value k-point and smooth cutoffs centred on 510 eV (HSE06 and HISS) and 540 eV (DD-r²SCAN and r²SCAN). Each charge's start came from a search of many sites, shapes and spins in r²SCAN and HSE06, on an earlier build. HSE06 relaxed those starts. To find two states that a downhill path joins, one charge's structure is then given the other charge and relaxed. Each method relaxed both states at those spins, and followed each along the line through the minima, with closed shells kept unpolarised. Lower electronic states were searched for at both minima's structures, and not at the other points. The points take a looser SCF tolerance than the default, which moved a test's energy by under 0.2 meV. Where the carrier leaves its orbital on the defect, the difference of the two curves is extended as a straight line. Levels have Kumagai and Oba's correction (Phys. Rev. B 89, 195205), and count from that method's own band edges. The ions beyond the cell are added, as a second vibration that a point charge displaces, to the relaxation energies, Huang–Rhys factors, light, barriers and cross-sections. Cross-sections follow Alkauskas, Yan and Van de Walle (Phys. Rev. B 90, 075202), on each method's anharmonic curves. All take HSE06's electron–phonon coupling with the bands within 26 meV of the edge, uncorrected for the cell's charge, and a point charge's Sommerfeld factor at HSE06's harmonic mean mass. That analysis is by our own code. There is no spin–orbit coupling, dispersion term, vibrational entropy or narrowing of the gap by vibrations.", "lab_check": {"result": "This kind missed most of the marks that were set before it was compared with measurements. Only its levels passed. The figures are HSE06's, mostly for Si, Ge and GaN, and no gate oxide or silicon nitride was checked.", "levels": "Passed in HSE06 and DD-r²SCAN, and missed in the other two. 55 of 57 were found, and missed by 0.13 eV on average (10% of the gap), and by up to 0.67. DD-r²SCAN's missed by 0.13, HISS's by 0.18 and r²SCAN's by 0.28. Differences within a host missed by 0.14 eV, which is 90% of their mean size, though those over 0.2 eV had the right sign in 93% of pairs. The only three in oxides (Ga₂O₃ and ZnO) were all about 0.4 eV too shallow (34 to 71% of their depth). HSE06's gaps of GaN and AlN are 8% too narrow, and the other hybrids' 5 to 16% too wide. Oxides' gaps may be further off.", "relaxation_energies": "Missed. 20 were too large by 0.17 eV on average (53% of the measured mean), as an offset and not a factor, and the other hybrids' were larger still. In GaN about 0.07 eV of that comes from how the measured ones are defined. Changes within a host were good to 28%, and those over 0.1 eV had the right sign in 96% of pairs. Ten phonon energies were 37% too low, largely as they leave out the ions beyond the cell.", "light": "Missed. All 16 energies were too low, by 0.45 eV on average (17%; DD-r²SCAN's missed by 12% and HISS's by 11%) and by up to 1.3 in ZnO, though changes over 0.2 eV within a host all had the right sign. Ten widths in GaN were within 11% on average, but their order was unreliable.", "cross_sections": "Missed badly. 30 of 44 got a value. The 16 that release under three times their relaxation energy were off by a median factor of 10, and by up to 10⁵. The other 14 were off by a median factor of about 6,000, and by up to 10¹⁰ or more, nearly all too low, as were all 7 at attractive centres.", "barriers": "Missed. The cross-sections' own had a value for only 11, which missed by 0.02 eV on average, or as much as their size. Of the 16 classical barriers on the curves, 8 were under 0.1 eV, and the rest were 0.12 to 2.3 eV. So a high barrier or a small cross-section here doesn't show that the real capture is slow."}, "known_error": "A random sample, of 69 levels of 25 defects, was repeated in HSE06 in a cell about twice as large, at one k-point. In gaps over 2 eV the levels moved by 0.3% of the gap on average, the relaxation energies by 1.5% of their mean and the barriers by 5% of theirs. In narrower gaps those were 1.3%, 7% and 27%, the last mostly in a few cases. Cross-sections typically moved under twofold, but at worst by over 10⁵ (in Ge). By the later, fuller set of those repeats, about one in nine distances between the minima, and one in seven Huang–Rhys factors, moved by 10% or more. Searching 26 crossings in all coordinates changed their barriers by about 20% of their mean, and lowered 5 by over 0.1 eV. In a small cell, VASP's HSE06 repeated 172 sums of the two relaxation energies to 0.3% of their mean in the wider gaps, and to 0.5% in the narrower. In one more it ended in another electronic state, and was 55% higher. A barrier that rests on an extended curve is rough. Searching 61 defects again, with three times the random moves, found a lower state at 7 of their 183 stable charges (4%).", "definitions": "Q is the mass-weighted distance along the straight line from the higher charge's minimum (x = 0) to the lower's (x = 1). A charge's relaxation energy is its energy at the other's structure above its own minimum. Its phonon energy is from the cell's curvature along Q about that minimum, and its Huang–Rhys factor counts the phonons in its relaxation. A barrier on the curves is the least classical energy at which the two states meet, with the carrier at its band's edge. Tunnelling or a crossing off the line can make a real activation energy far lower, and a repulsive centre's field adds to it. Marcus's is (released − λ)²/4λ, for the mean relaxation energy λ, where the two are within twofold. A capture is inverted if it releases more than the final charge's relaxation energy. Light's energies are vertical ones, between the level and that band's edge. They're given where they lie in the gap and both charges keep the carrier on the defect, and don't show that it glows. A width is at half height, for a Gaussian. It takes one vibration along the line for all those in the cell, and so is narrower than they would give wherever soft and stiff ones both take part. A cross-section is for direct capture by many phonons alone, into one final structure, and is the coefficient over √(3kT/m), with the density-of-states mass. It leaves out capture through excited or hydrogen-like states, other vibrations, Auger capture and light, so a real one can be far larger. The carrier is taken to be in its band, though many oxides trap holes by themselves. A host's atom between the sites, with an empty site beside it, has sometimes just swung aside by about 1 Å, with its bonds whole. A small v is a vacancy.", "notes_with_values_in_HSE06_unless_they_name_another_method": ["Some of these results are doubtful; see the notes after them."], "band_gap_eV": {"HSE06": 7.82, "DD-r²SCAN": 10.58, "HISS": 8.97, "r²SCAN": 6.61}, "level_above_valence_band_eV": {"HSE06": 5.26, "DD-r²SCAN": 7.12, "HISS": 6.06, "r²SCAN": 4.39}, "distance_between_the_minima_u½Å": {"HSE06": 2.44, "DD-r²SCAN": 2.55, "HISS": 2.5, "r²SCAN": 2.41}, "longest_move_of_an_atom_Å": {"HSE06": 0.17, "DD-r²SCAN": 0.17, "HISS": 0.17, "r²SCAN": 0.17}, "part_of_each_relaxation_energy_from_ions_beyond_the_cell_eV": 0.33, "states": [{"charge": 0, "net_spin_μB": 1, "structure_in_HSE06": "One C lies 0.99 Å from a 2-fold site of O, with 1 O at 1.35 Å, 1 Si at 1.85 Å and 1 As at 1.89 Å. One As lies between the sites, with 2 O at 1.79 Å and 1 C at 1.89 Å. A 4-fold site of Si is empty, 1.30 Å from the C and 1.22 Å from the As. Those two atoms are 1.89 Å apart.", "relaxation_energy_eV": {"HSE06": 1.22, "DD-r²SCAN": 1.28, "HISS": 1.27, "r²SCAN": 1.19}, "phonon_energy_meV": {"HSE06": 34, "DD-r²SCAN": 34, "HISS": 34, "r²SCAN": 34}, "Huang_Rhys_factor": {"HSE06": 28.0, "DD-r²SCAN": 30.0, "HISS": 30.0, "r²SCAN": 28.0}}, {"charge": -1, "net_spin_μB": 0, "structure_in_HSE06": "One C lies between the sites, with 1 O at 1.42 Å, 1 As at 1.78 Å and 1 Si at 1.78 Å. One As lies between the sites, with 1 C at 1.78 Å and 2 O at 1.84 to 1.87 Å. A 4-fold site of Si is empty, 1.35 Å from the C and 1.12 Å from the As. A 2-fold site of O is empty, 1.03 Å from the C and 1.36 Å from the As. The two empty sites are 1.62 Å apart. Those two atoms are 1.78 Å apart.", "relaxation_energy_eV": {"HSE06": 1.23, "DD-r²SCAN": 1.28, "HISS": 1.27, "r²SCAN": 1.21}, "phonon_energy_meV": {"HSE06": 36, "DD-r²SCAN": 36, "HISS": 37, "r²SCAN": 37}, "Huang_Rhys_factor": {"HSE06": 27.0, "DD-r²SCAN": 29.0, "HISS": 28.0, "r²SCAN": 27.0}}], "electron_capture": {"reaction": "As_Si–C_O(0) + e⁻ → As_Si–C_O(-1)", "centre": "neutral", "energy_released_eV": {"HSE06": 2.57, "DD-r²SCAN": 3.46, "HISS": 2.92, "r²SCAN": 2.22}, "Marcus's_barrier_eV": {"HSE06": 0.37, "DD-r²SCAN": 0.93, "HISS": 0.53, "r²SCAN": 0.22}, "emitted_light_eV": {"HSE06": 1.34, "DD-r²SCAN": 2.18, "HISS": 1.64, "r²SCAN": 1.01}, "its_width_at_0_K_eV": {"HSE06": 0.63, "DD-r²SCAN": 0.64, "HISS": 0.64, "r²SCAN": 0.63}, "absorbed_light_that_frees_the_carrier_eV": {"HSE06": 3.78, "DD-r²SCAN": 4.74, "HISS": 4.18, "r²SCAN": 3.41}, "doubts_on_the_cross_section": "With the coupling at As_Si–C_O(0) instead, HSE06 gives 8e-20 cm².", "direct_multiphonon_cross_section_at_300_K_cm²": {"HSE06": 9.5e-19, "DD-r²SCAN": 8.3e-23, "HISS": 4.9e-20, "r²SCAN": 1.6e-17}, "its_range_among_the_hybrids_in_decades": 4.1, "in_HSE06": {"coupling_eV_per_u½Å": 0.012, "coupling_taken_at": "As_Si–C_O(-1)", "Sommerfeld_factor_at_300_K": 1.0, "coefficient_at_300_K_cm³_per_s": 1.6e-11, "cross_section_cm²": {"150 K": 4.7e-19, "450 K": 2.3e-18}, "its_activation_energy_near_300_K_eV": 0.05}}, "hole_capture": {"reaction": "As_Si–C_O(-1) + h⁺ → As_Si–C_O(0)", "centre": "attractive", "energy_released_eV": {"HSE06": 5.26, "DD-r²SCAN": 7.12, "HISS": 6.06, "r²SCAN": 4.39}, "barrier_rests_on_an_extended_curve_in": "r²SCAN", "barrier_on_the_curves_eV": {"HSE06": "over 2.5", "DD-r²SCAN": "over 2.5", "HISS": "over 2.5"}, "Marcus's_barrier_eV": {"HSE06": "over 2.5", "DD-r²SCAN": "over 2.5", "HISS": "over 2.5", "r²SCAN": 2.11}, "emitted_light_eV": {"HSE06": 4.04, "DD-r²SCAN": 5.84, "HISS": 4.79, "r²SCAN": 3.2}, "its_width_at_0_K_eV": {"HSE06": 0.63, "DD-r²SCAN": 0.64, "HISS": 0.64, "r²SCAN": 0.63}, "absorbed_light_that_frees_the_carrier_eV": {"HSE06": 6.49, "DD-r²SCAN": 8.4, "HISS": 7.33, "r²SCAN": 5.6}, "doubts_on_the_cross_section": "In HSE06 the capture releases over three times its relaxation energy, where one vibration gives far too little, and other routes usually take over. An attractive centre often captures much faster through its hydrogen-like states.", "direct_multiphonon_cross_section_at_300_K_cm²": {"HSE06": "under 1e-24", "DD-r²SCAN": "under 1e-24", "HISS": "under 1e-24", "r²SCAN": "under 1e-24"}, "in_HSE06": {"coupling_eV_per_u½Å": 0.02, "coupling_taken_at": "As_Si–C_O(0)", "Sommerfeld_factor_at_300_K": 63.0}}, "agreement_between_methods": {"the_level_lies": {"in the gap's upper half": "HSE06, DD-r²SCAN, HISS and r²SCAN"}, "the_lower_barrier_on_the_curves_is": {"the electron's": "HSE06, DD-r²SCAN, HISS and r²SCAN"}, "the_electron's_capture_is": {"inverted": "HSE06, DD-r²SCAN, HISS and r²SCAN"}, "the_hole's_capture_is": {"inverted": "HSE06, DD-r²SCAN, HISS and r²SCAN"}, "range_of_λ_among_the_hybrids_as_percent_of_its_mean": 5}, "atoms_in_HSE06": {"orbital_that_takes_the_carrier": "By Löwdin's projections at x = 0.5 and one k-point, which can make like atoms differ, it has 61% on C1 (mostly p), 10% on O1 (mostly p), 9% on As1 (mostly p) and 5% on Si1 (mostly p), and 0% on the half of the atoms that is furthest from the defect.", "bonds_and_near_distances_that_change_most_Å_from_0_to_-1": ["C1–As1 1.892 → 1.784", "Si1–C1 1.851 → 1.776", "O2–As1 1.795 → 1.868", "O1–C1 1.348 → 1.420", "O3–As1 1.785 → 1.839", "O1–Si2 1.637 → 1.605"], "columns": "atom | place at x = 0, in Å from the defect's middle | move to x = 1, in Å | moments at x = 0 and 1, in μB | Bader charges likewise", "nearest_atoms": ["C1 | -0.84 0.52 0.19 | -0.05 0.02 -0.02 | 0.57 0.00 | -0.47 -1.00", "As1 | 0.50 -0.82 0.14 | -0.14 0.09 -0.02 | 0.08 0.00 | 1.61 1.47", "O1 | -0.64 1.60 -0.59 | -0.03 0.15 0.05 | 0.14 0.00 | -1.42 -1.44", "O2 | 1.88 0.28 0.44 | 0.06 -0.04 -0.11 | 0.03 0.00 | -1.46 -1.50", "O3 | 0.60 -0.79 -1.65 | 0.03 0.07 -0.06 | 0.02 0.00 | -1.46 -1.49", "Si1 | -2.26 0.35 1.36 | 0.06 0.00 -0.01 | 0.08 0.00 | 3.25 3.22", "O4 | -3.48 0.88 0.48 | -0.07 0.01 0.15 | 0.01 0.00 | -1.67 -1.68", "Si2 | -1.22 2.27 -1.97 | 0.01 0.03 0.02 | 0.02 0.00 | 3.34 3.33"]}, "curves_in_HSE06": {"columns": "x | Q in u½Å | the cell's energy in eV above its own minimum, of As_Si–C_O(0) | of As_Si–C_O(-1). Brackets mark a point that the curve leaves out, as one charge's electrons are changing their state there or before it, and a dash one that wasn't obtained.", "points": ["-1.85 | -4.53 | 2.584 | (6.117)", "-1.33 | -3.26 | 1.387 | 4.397", "-0.86 | -2.09 | 0.589 | 2.904", "-0.40 | -0.99 | 0.134 | 1.718", "0.00 | 0.00 | 0.000 | 0.897", "0.25 | 0.61 | 0.053 | 0.513", "0.50 | 1.22 | 0.216 | 0.231", "0.75 | 1.83 | 0.493 | 0.059", "1.00 | 2.44 | 0.885 | 0.000", "1.39 | 3.39 | 1.730 | 0.146", "1.78 | 4.36 | 2.893 | 0.607", "2.18 | 5.33 | 4.373 | 1.406", "2.60 | 6.35 | 6.224 | 2.606"]}, "host_crystal": {"primitive_cell_Å": ["4.9192 0.0000 0.0000", "-2.4596 4.2602 0.0000", "0.0000 0.0000 5.4160"], "supercell_matrix": [[-2, 1, 0], [-2, -3, 0], [2, 1, 2]], "nearest_image_Å": 13, "means_over_directions_in_r²SCAN": {"optical_permittivity": 2.4, "static_permittivity": 4.5, "mean_longitudinal_optical_phonon_meV": 124}, "masses_of_one_band_and_valley_in_HSE06": {"electron": {"density_of_states": 0.49, "harmonic_mean": 0.49}, "hole": {"density_of_states": 4.2, "harmonic_mean": 3.0}}}, "notes_on_the_results": {"notes_with_values_in_HSE06_unless_they_name_another_method": ["In As_Si–C_O(0), As has left its site.", "In As_Si–C_O(-1), C has left its site.", "In As_Si–C_O(-1), As has left its site.", "A level that involves a strongly relaxed state can depend on the cell. "]}, "run_times": ["HSE06 relaxation and search for lower electronic states in our DFT code, 3 runs (144 atoms): 19 to 26 s each on one H100.", "HSE06 in our DFT code: both charges' relaxations, the points of both curves, and the searches for lower electronic states (144 atoms): 150 s on one H100.", "HSE06 relaxation of the perfect supercell, and band edges in the primitive cell, in our DFT code (144 atoms): 15 s on one H200.", "HSE06 electron–phonon couplings with the band edges in our DFT code (144 atoms): 102 s on one H100.", "DD-r²SCAN in our DFT code: both charges' relaxations, the points of both curves, and the searches for lower electronic states (144 atoms): 183 s on one H100.", "DD-r²SCAN relaxation of the perfect supercell, and band edges in the primitive cell, in our DFT code (144 atoms): 14 s on one H200.", "HISS in our DFT code: both charges' relaxations, the points of both curves, and the searches for lower electronic states (144 atoms): 167 s on one H100.", "HISS relaxation of the perfect supercell, and band edges in the primitive cell, in our DFT code (144 atoms): 24 s on one H200.", "r²SCAN in our DFT code: both charges' relaxations, the points of both curves, and the searches for lower electronic states (144 atoms): 657 s on 32 vCPUs (AMD EPYC 9755).", "r²SCAN relaxation of the perfect supercell, and band edges in the primitive cell, in our DFT code (144 atoms): 10 s on 32 vCPUs (AMD EPYC)."]}